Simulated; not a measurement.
{"formula": "Zr", "space_group": "P6_3/mmc", "property": "relaxed structure and ground state", "method": {"name": "r²SCAN", "program": "VASP 6.6.1", "in_general": "The crystal is relaxed with density functional theory in VASP, a plane-wave PAW code, using r²SCAN, a meta-GGA functional, with spin. DFT starts from a learned potential's guess (PET-MAD or PET-OMat) where that lies near the starting structure, and from the starting structure too where the guess goes far. A few collinear magnetic orders are tried wherever a moment survives, and the relaxation keeps the starting symmetry unless such an order lowers it. All this is at 0 K, for perfectly ordered crystals, without zero-point energy, spin–orbit coupling, a Hubbard U or long-range dispersion forces. VASP gives the energies, forces and stresses, and our own optimiser moves the atoms and the cell, with the stress corrected for the finite cutoff."}, "values": {"volume_Å3_per_atom": 23.51, "density_g_per_cm3": 6.44, "formation_energy_eV_per_atom": 0.013, "cohesive_energy_eV_per_atom": 5.67, "band_gap_eV": 0.0, "magnetic_order": "none"}, "structure": {"cell": {"a": 3.247, "c": 5.151}, "sites": [["Zr", "2c", "1/3", "2/3", 0.25]], "relaxed_in": "r²SCAN", "starting_structure": "a measured one from the Crystallography Open Database", "before_relaxation": {"space_group": "P6_3/mmc", "cell": {"a": 3.232, "c": 5.147}, "sites": [["Zr", "2c", "1/3", "2/3", 0.25]]}}, "measured": ["Measured at an unlisted temperature: a = 3.232 Å and c = 5.147 Å (Wyckoff, Crystal Structures, volume 1, 1963; COD 9008523). The relaxed volume is 1.0% larger."], "notes_on_the_results": {"notes": ["Relaxed Zr: space group P6_3/mmc, 2 atoms in the primitive cell, 23.51 Å³ per atom, 6.44 g/cm³", "Neighbours: Zr has 12 Zr (6 at 3.19 and 6 at 3.25 Å) [anticuboctahedron].", "Formation energy: 0.013 eV per atom, from ω-Zr (space group P6/mmm, lower in r²SCAN than its usual form).", "Magnetism: no moments. No lower state came from starting with parallel spins.", "Band gap (r²SCAN): none, so it is a metal. The density of states at the Fermi level, averaged over about 0.1 eV, is 0.76 per eV per atom."]}, "run_times": {"this_calculation": ["VASP, r²SCAN single point, 3 runs (2 atoms, light settings): from 17 s (144 k-points, spin-polarised) to 73 s (1,152 k-points, spin-polarised) on 4 vCPUs (AMD EPYC), summing to 1.8 min.", "The learned potential PET-OMat, finite-difference Hessian to precondition DFT's relaxation, 2 runs (2 atoms): 12 s each on 4 vCPUs (AMD EPYC).", "VASP, r²SCAN relaxation (2 atoms, 1,152 k-points, 2 steps): 90 s on 4 vCPUs (AMD EPYC).", "VASP, r²SCAN relaxation (2 atoms, 2,816 k-points, 2 steps): 74 s on 16 vCPUs (AMD EPYC).", "VASP, r²SCAN single point with band energies (2 atoms, 1,152 k-points, bands at 188 k-points): 77 s on 4 vCPUs (AMD EPYC).", "Together these used 40 vCPU-minutes."]}}